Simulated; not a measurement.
{"formula": "SrCoGa4", "space_group": "Pmma", "property": "surface energy and work function", "of": {"face": "(0 0 1)", "termination": "Sr, with 2 Ga at 0.85 Å beneath it as cut"}, "method": {"name": "r²SCAN on a slab", "program": "dft", "known_error": "In our r²SCAN tests, work functions were 0.2 eV too low on average and up to 0.7 (37 faces of 16 crystals), and five elements' mean surface energies within 21% of measurement; compounds' are untested."}, "notes": ["The slab has no spin, so any moment that Co would take up at the face is left out.", "The surface stress is rough: in our test on one face of a metal, it went from 0.8 to 1.9 N/m with the mesh and the thickness.", "The cut breaks 26.2 Sr–Ga (3.37 Å) and 6.6 Sr–Co (3.15 Å) bonds per nm², for the two new faces together.", "The slab is bare and stoichiometric. A learned potential (PET-OMat) chose its cut and starting positions, from which r²SCAN relaxed it. A reconstruction may have been missed, and no other thickness was tried.", "The remaining notes are on the crystal's structure and ground state.", "r²SCAN puts the magnetic metals Cr, Fe and Co too low in energy beside many of their compounds, so one that has been made can seem unstable, most of all where that element is among its competing phases."], "values": {"surface_energy_J_per_m2": 0.83, "work_function_eV": 2.68, "tensile_surface_stress_averaged_over_directions_N_per_m": 0.7, "outer_atoms_move_out_from_slab_middle_A": {"Sr": -0.1}}, "structure": {"cell": {"a": 7.693, "b": 3.963, "c": 7.251}, "sites": [["Sr", "2e", 0.25, 0, 0.396], ["Co", "2e", 0.25, 0, 0.8306], ["Ga", "2a", 0, 0, 0], ["Ga", "2f", 0.25, 0.5, 0.0557], ["Ga", "4j", 0.0733, 0.5, 0.7216]], "relaxed_in": "r²SCAN", "starting_structure": "a calculated one from the Alexandria database", "slab": {"atoms": 24, "thickness_A": 14.5, "surface_cell": {"a": 3.96, "b": 7.69, "gamma": 90.0}}}, "ground_state": {"method": "r²SCAN", "program": "dft", "energy_above_hull_meV_per_atom": 59, "magnetic_order": "none"}, "run_times": {"this_property": ["The learned potential PET-OMat, first guess at the structure, which DFT may not use (12 atoms): 9 s on 4 vCPUs (Intel Xeon).", "The learned potential PET-OMat, screening and relaxations of candidate slabs, 3 runs (at most 112 atoms): from 72 s (1 face) to 6.0 min (13 faces) on 16 vCPUs, summing to 9.2 min.", "r²SCAN relaxation in a fixed cell, 5 runs (cell with vacuum): from 17 s (24 atoms, 50 k-points, 4 steps) to 3.3 min (48 atoms, 20 k-points, 8 steps) on 16 vCPUs, summing to 9.3 min.", "r²SCAN single point, 3 runs: from 49 s (12 atoms, 1,008 k-points) to 2.9 min (24 atoms, 546 k-points) on 4 vCPUs, summing to 5.6 min.", "r²SCAN single point, 7 runs: from 26 s (12 atoms, 1,008 k-points) to 2.8 min (48 atoms, 56 k-points, cell with vacuum) on 16 vCPUs (Intel Xeon), summing to 13 min.", "Together these used 8.7 vCPU-hours.", "These runs were for 5 cuts of its faces together."]}}